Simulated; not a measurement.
{"formula": "CuMg2InS4", "space_group": "I-42m", "property": "point defect", "of": {"defect": "S vacancy"}, "method": {"name": "DD-RSH-CAM supercell at one k-point, with the atoms held where r²SCAN left them after a search in PBEsol, and corrected for its size", "program": "VASP 6.6.1, with our DFT code for the band gap and the permittivities, and pydefect 0.10.1 for the correction", "known_error": "Seven anion vacancies' levels were 0.2 eV from measured ones on average."}, "notes": ["Charges from +2 to −4 were calculated, in a supercell of 48 atoms whose images lie 10.5 Å apart. There, at one mean-value k-point, away from Γ, VASP relaxed 21 defect structures with PBEsol, and then, with r²SCAN, the best at each charge that the defect held. A relaxation stops, often at its first step in the second functional, once it is predicted to gain under 4 meV more in the first or 8 meV in the second, and that gain is counted. One that runs out of steps may have up to 50 meV left. The size correction (after Kumagai and Oba) uses a static permittivity of 7.9 to 8.0 by axis.", "Only the nearest neighbours are listed, so longer bonds may be left out.", "The remaining notes are on the crystal's structure and ground state.", "r²SCAN puts Cu's and Ag's filled d levels too high, so such a compound's gap is typically 0.6 to 1.1 eV too narrow, and can close."], "caution": "Some of these results are doubtful; see the notes after them.", "structure": {"cell": {"a": 5.609, "c": 11.159}, "sites": [["Cu", "2a", 0, 0, 0], ["Mg", "4d", 0, 0.5, 0.25], ["In", "2b", 0, 0, 0.5], ["S", "8i", 0.2385, 0.2385, 0.1223]], "relaxed_in": "r²SCAN", "starting_structure": "a calculated one, made by putting other elements into a structure from the Materials Project or the Crystallography Open Database and relaxing it with the learned potential PET-OMat"}, "values": {"host_band_gap_eV": 3.33, "stable_charges": [2, 0, -2], "transition_levels": [{"charges": "+2/0", "above_valence_band_eV": 1.39, "below_conduction_band_eV": 1.94}, {"charges": "0/-2", "above_valence_band_eV": 3.21, "below_conduction_band_eV": 0.12}]}, "ground_state": {"method": "r²SCAN", "program": "our DFT code", "energy_above_hull_meV_per_atom": 28, "magnetic_order": "none"}, "notes_on_the_results": {"notes": ["VASP then ran DD-RSH-CAM on seven of the defect's structures and on the perfect cell, with the atoms held. Those are the states that were stable in r²SCAN or might become so, and the hybrid hasn't tested any other charge. The valence-band top is the perfect cell's highest level, moved by r²SCAN's step from its k-point to the true top, and the gap of 3.3 eV is DD-RSH-CAM's by our DFT code. DD-RSH-CAM's share of exact exchange falls from 100% at short range to 18% at long range, which is the inverse of the crystal's electronic permittivity, and is half way between at 0.4 Å. In our tests DD-RSH-CAM gives Cu₂O its measured gap, but makes those of CuCl, CuBr and CuI 0.5 to 0.8 eV too wide.", "As the Fermi level rises through the gap, the defect's charge goes from +2 to 0, then −2. (+2/0) lies 1.39 eV above the valence-band top and 1.94 eV below the conduction-band bottom. It takes more than one electron at once (negative U), and there the charge +1 lies 1.01 eV higher. (0/−2) lies 3.21 eV above the valence-band top and 0.12 eV below the conduction-band bottom. It takes more than one electron at once (negative U), and there the charge −1 lies 0.69 eV higher.", "Counting from the valence-band top, the study from r²SCAN's energies, in HSE06's gap of 2.4 eV, has (+2/0) at 0.66 eV; (0/−2) at 2.33 eV. That puts (+2/0) 1.74 eV and (0/−2) 0.07 eV below HSE06's conduction-band bottom.", "At a charge of +2, its nearest Cu (at first 2.33 Å away) moves about 0.65 Å outwards, its 2 nearest Mg (at first 2.44 Å away) move about 0.65 Å outwards, and its nearest In (at first 2.48 Å away) moves about 0.75 Å outwards. At a charge of 0, its nearest Cu (at first 2.33 Å away) moves about 0.6 Å outwards, its 2 nearest Mg (at first 2.44 Å away) move about 0.1 Å inwards, and its nearest In (at first 2.48 Å away) moves about 0.6 Å inwards. At a charge of −2, one S atom nearby moves 2.0 Å, to lie between two empty sites, and then has 1 Cu at 2.24 Å and 4 Mg at 2.60 to 2.66 Å.", "That near the conduction-band bottom, and at so high a charge, (0/−2) may not lie in the gap at all, given the error of the correction for the cell's size. Not every starting structure settled in the search for a distortion that traps an electron at a charge of +2, so a lower state at a charge of +1 may have been missed."]}, "run_times": {"this_property": ["Our DFT code, r²SCAN DFPT permittivity and Born charges with their ground state (8 atoms, 5×5×5 k-mesh, further k-points of its own for the field's response): 19 s on 16 vCPUs (AMD EPYC).", "Our DFT code, RPA@r²SCAN dielectric matrix at one q-point with its ground state (8 atoms, 4 k-points, 732 empty bands, 150 eV screening cutoff): 13 s on 16 vCPUs (AMD EPYC).", "Our DFT code, DD-RSH-CAM single point (8 atoms, 75 k-points): 32 s on 16 vCPUs (AMD EPYC).", "Our DFT code, r²SCAN single point (8 atoms, 75 k-points): 8 s on 4 vCPUs (AMD EPYC).", "Our DFT code, HSE06 single point (8 atoms, 75 k-points): 22 s on 16 vCPUs (AMD EPYC).", "Our DFT code, r²SCAN single point with band energies (8 atoms, 5×5×5 k-mesh, bands at 4 k-points): 8 s on 4 vCPUs (AMD EPYC).", "Our DFT code, r²SCAN DFPT Γ-point phonons, permittivity and Born charges with their ground state (8 atoms, 5×5×5 k-mesh, further k-points of its own for the field's response): 29 s on 16 vCPUs (AMD EPYC).", "pydefect, finite-size charge corrections, 32 runs: 2 to 4 s each on 4 vCPUs, summing to 85 s.", "Its runs, timed or not, include those on the perfect crystal, and the semilocal search for the defect's structures."]}}